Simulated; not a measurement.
{"formula": "Ni2Zn", "space_group": "C2/m", "property": "magnetic ground state among collinear orders", "method": {"name": "r²SCAN", "program": "dft", "known_error": "On metals of V to Ni other than oxides and halides in our tests, it told rightly whether a magnet has a net moment or is an antiferromagnet in 82 of 96, made strong magnets' net moments 14% too large on average, and gave moments to 13 of 22 that have no magnetic order. Its competing phases and elements may have used any of our builds. Put on one zero, their energies agreed within 0.13 meV per atom in nine of ten, but about one magnetic run in fifty ended in another state."}, "notes": ["The moments are spins alone, and a site's is that within a sphere whose radius is about 0.4 of its atom's shortest bond.", "A label such as Ni1 counts that element's sites, in the structure's order.", "Moments that are too large can reverse the polarisation's sign, as they do in iron.", "In our tests r²SCAN made most magnetic metals' net moments too large, a few by over half. A weak moment can be several times too large, and even a large one may not be real."], "caution": "Some of these results are doubtful; see the notes after them.", "values": {"magnetic_order": "ferromagnetic", "kind_of_order_is_decided_in_this_method": true, "net_moment_μB_per_formula_unit": 0.6, "magnetisation_T": 0.21, "site_moments_μB": {"Ni1": 0.57, "Ni2": 0.2, "Ni3": 0.32}, "spin_polarisation_at_fermi_level_percent": -43, "list_of_orders": [{"order": "parallel spins", "energy_meV_per_magnetic_atom": 0}, {"order": "spins opposed in all of the Ni1–Ni1 pairs at 3.63 Å and half at 4.24 Å (0.4 μB on only 1/4 of the Ni)", "energy_meV_per_magnetic_atom": 17.0}, {"order": "spins opposed in none of the Ni1–Ni1 pairs at 3.63 Å, all at 4.24 Å and all of the Ni2–Ni2 pairs at 4.24 Å (0.2 μB on only 1/4 of the Ni)", "energy_meV_per_magnetic_atom": 21}]}, "structure": {"cell": {"a": 7.654, "b": 3.633, "c": 4.986, "beta": 104.32}, "sites": [["Ni", "2a", 0, 0, 0], ["Ni", "2c", 0, 0, 0.5], ["Ni", "4i", 0.3305, 0, 0.1623], ["Zn", "4i", 0.3384, 0, 0.6734]], "relaxed_in": "r²SCAN", "starting_structure": "a calculated one from the Alexandria database"}, "ground_state": {"method": "r²SCAN", "program": "dft", "energy_above_hull_meV_per_atom": 24}, "notes_on_the_results": {"notes": ["By their coarse meshes of k-points, the list's energies can be several meV off.", "The polarisation is averaged over about 0.1 eV, and is negative since it favours the minority spin.", "This is the lowest state found from 14 collinear starts. The list's distances and energies, per magnetic atom, are from rougher runs with fewer k-points, on the structure relaxed from parallel spins. With the two compared states relaxed and with the full k-points, the best other state lies 16.5 meV per magnetic atom higher. The list leaves out further states, from +22 up. The atoms that count as magnetic here are 3/4 of the Ni."]}}